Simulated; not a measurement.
{"formula": "C8H8Cl2CoN4", "space_group": "I4_122", "property": "orbital make-up of the electronic states", "method": {"name": "r²SCAN+rVV10, with Löwdin's projections of the states", "program": "our DFT code", "known_error": "In our tests on 61 crystals, our DFT code and VASP agreed within 0.05 eV on a centre and 1 point on a share nine times in ten, but another choice of orbitals often changes a share by 10 to 60% of itself, and typically moves a centre by 0.1 eV, or by 0.3 for an early metal's d and 0.7 for a metal's p."}, "notes": ["Our DFT code projects the states on free atoms' orbitals, made orthogonal by Löwdin's method, and our own script averages over energy, so counts and shares are approximate.", "A shell's centre is the mean energy of the middle 80% of its filled states, over all its element's atoms, and its marks are the means around their 10% and 90% points. Its count includes its share of the bonds, so a formally empty shell has one too.", "What a shell has below the lowest energy that is counted, as in the 2s bands of N, O and F, is left out, so its count can be short.", "Energies are from the valence-band top, and states are counted down to −12 eV. A shell may have gaps between its marks, so its centre is a mean and needn't be a level. Weight in a distant band can pull a mark far out, and the centre too.", "The shares of the highest filled and the lowest empty state are means over any states that are degenerate with them. Those within 0.3 eV can differ, since a flatter band nearby can outweigh that state.", "The rest of the states lies in shells that aren't named, such as most elements' outer s, or in no orbital, as between the atoms. Most metals' empty p shells aren't projected on, so their neighbours' counts and shares take in part of that weight.", "The remaining notes are on the crystal's structure and ground state.", "Without a U, the gap in r²SCAN+rVV10 of a compound with moments on an open d shell can be several times too narrow.", "r²SCAN+rVV10 can choose the wrong magnetic order, or give one to a crystal that really has none."], "structure": {"cell": {"a": 7.295, "c": 19.669}, "sites": [["Co", "4a", 0, 0, 0], ["C", "8f", 0.0616, 0.25, 0.125], ["C", "8f", 0.4284, 0.25, 0.125], ["C", "16g", 0.1646, 0.1704, 0.3242], ["N", "16g", 0.146, 0.1598, 0.075], ["H", "8f", 0.5764, 0.25, 0.125], ["H", "8f", 0.9134, 0.25, 0.125], ["H", "16g", 0.0971, 0.1044, 0.2818], ["Cl", "8e", 0.233, 0.767, 0]], "relaxed_in": "r²SCAN+rVV10", "starting_structure": "a measured one from the Crystallography Open Database"}, "values": {"filled_shells": {"Co 3d": {"electrons_per_atom": 7.3, "centre_eV": -1.92, "lower_mark_eV": -4.4, "upper_mark_eV": -0.1}, "C 2p": {"electrons_per_atom": 2.4, "centre_eV": -5.97, "lower_mark_eV": -9.1, "upper_mark_eV": -2.8}, "N 2p": {"electrons_per_atom": 3.2, "centre_eV": -5.14, "lower_mark_eV": -8.5, "upper_mark_eV": -2.6}, "H 1s": {"electrons_per_atom": 0.6, "centre_eV": -6.7, "lower_mark_eV": -9.4, "upper_mark_eV": -3.9}, "Cl 3p": {"electrons_per_atom": 5.7, "centre_eV": -1.95, "lower_mark_eV": -3.3, "upper_mark_eV": -1.2}}, "shares_within_0.3_eV_of_the_valence_band_top_percent": {"Co 3d": 85, "Cl 3p": 9, "C 2p": 4, "N 2p": 1, "the rest": 1}, "shares_within_0.3_eV_of_the_conduction_band_bottom_percent": {"Co 3d": 82, "C 2p": 9, "Cl 3p": 5, "N 2p": 2, "the rest": 2}, "shares_of_the_highest_filled_state_percent": {"Co 3d": 83, "Cl 3p": 13, "C 2p": 2, "N 2p": 1, "the rest": 1}, "shares_of_the_lowest_empty_state_percent": {"Co 3d": 78, "C 2p": 11, "Cl 3p": 4, "N 2p": 4, "the rest": 2}}, "ground_state": {"method": "r²SCAN+rVV10", "program": "our DFT code", "energy_above_hull_meV_per_atom": 223, "magnetic_order": "antiferromagnetic"}, "run_times": {"this_property": ["Our DFT code, r²SCAN+rVV10 single point with density of states (46 atoms, 4×4×4 k-mesh, 8×8×8 k-mesh for the density of states, spin-polarised): 4.8 min on 16 vCPUs (AMD EPYC)."]}}